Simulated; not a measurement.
{"formula": "Li2SeBr6", "space_group": "P-31m", "property": "relaxed structure and formation energy", "method": {"name": "r²SCAN+rVV10", "program": "dft", "known_error": "On layered crystals in our tests, it missed measured formation enthalpies by 0.08 eV per atom and volumes by 1.9% on average. Its competing phases and elements may have used any of our builds. Put on one zero, their energies agreed within 0.13 meV per atom in nine of ten, but about one magnetic run in fifty ended in another state."}, "notes": ["A learned potential took the relaxation's first steps, and DFT finished it. No distortion of lower symmetry was looked for, except any that an order of spins or orbitals brings, so the crystal may be unstable against one.", "The hull is built from a list of measured and predicted phases of these elements, in the same method. Most of those were relaxed by a learned potential and then loosely by DFT, which in a few left the potential's cell as it was.", "The formation energy is relative to bcc Li, trigonal Se and solid Br₂.", "The gap of a halide in r²SCAN+rVV10 is typically 25 to 35% too narrow, by our tests."], "values": {"formation_energy_eV_per_atom": -0.86, "energy_above_hull_meV_per_atom": 5, "cohesive_energy_eV_per_atom": 2.51, "band_gap_eV": 2.48, "gap_is_direct": false, "least_direct_gap_eV": 2.51, "density_g_per_cm3": 4.05, "volume_Å3_per_atom": 26.04, "magnetic_order": "none", "dimensions_of_bonding": 2, "is_polar": false, "nearest_neighbours_Å": {"Se–Br": 2.59, "Li–Br": 2.69}, "neighbours": {"Li": "6 Br at 2.69 Å [LiBr₆ octahedron]", "Se": "6 Br at 2.59 Å [SeBr₆ octahedron]", "Br": "1 Se at 2.59 Å and 2 Li at 2.69 Å"}, "shortest_distances_of_other_pairs_Å": {"Li–Li": 3.79}, "lowest_mixture_of_other_formulas": [{"formula": "SeBr4", "space_group": "C2/c", "share_of_atoms": 0.556, "formation_energy_eV_per_atom": -0.154, "structure_is_by_analogy": true}, {"formula": "LiBr", "space_group": "Fm-3m", "share_of_atoms": 0.444, "formation_energy_eV_per_atom": -1.736, "structure_is_from": "the Materials Project"}], "energy_above_that_mixture_meV_per_atom": -2}, "structure": {"cell": {"a": 6.572, "c": 6.267}, "sites": [["Li", "2c", "1/3", "2/3", 0], ["Se", "1a", 0, 0, 0], ["Br", "6k", 0.3212, 0, 0.2396]], "relaxed_in": "r²SCAN+rVV10", "before_relaxation": {"source": "a calculated one, made by putting other elements into a structure from the Materials Project or the Crystallography Open Database and relaxing it with the learned potential PET-OMat", "space_group": "P-31m", "cell": {"a": 6.732, "c": 7.253}, "sites": [["Li", "2c", "1/3", "2/3", 0], ["Se", "1a", 0, 0, 0], ["Br", "6k", 0.3168, 0, 0.2074]]}}, "notes_on_the_results": {"notes": ["Through its 6 Br, Li shares edges with 3 Li and 3 Se. Through its 6 Br, Se shares edges with 6 Li.", "The strongest bonds, judged by their lengths, form layers, and the shortest contact between those is Br–Br at 3.89 Å.", "The crystal lies 5 meV per atom above another structure of this formula, one from our own calculations in space group R-3. That structure has a formation energy of −0.865 eV per atom and 25.7 Å³ per atom, and is listed with 9 atoms in its primitive cell. On its own mesh of k-points, that structure's gap is 2.6 eV in r²SCAN+rVV10.", "No moments survive from a start with parallel spins.", "The band gap is indirect, from a point near k = (0.11, 0.11, 0.45) to A. At their nearest, the two edges' k-points lie 0.21 Å⁻¹ apart. The least direct gap lies at a point near k = (0.19, 0, 0.5). Here k is in the reciprocal axes of the conventional cell."]}, "run_times": {"relaxation_and_ground_state": ["r²SCAN+rVV10 single point (9 atoms, 4×4×4 k-mesh, spin-polarised): 17 s on 4 vCPUs (Intel Xeon).", "r²SCAN+rVV10 relaxation, 2 runs (9 atoms, 4×4×4 k-mesh): 11 s (2 steps) and 17 s (7 steps) on 4 vCPUs (Intel Xeon).", "r²SCAN+rVV10 relaxation (9 atoms, 192 k-points, 2 steps): 8 s on 16 vCPUs (Intel Xeon).", "r²SCAN+rVV10 single point with band energies, 2 runs (9 atoms, 4×4×4 k-mesh): 9 s (bands at 12 k-points) and 24 s (bands at 63 k-points) on 4 vCPUs (Intel Xeon).", "r²SCAN+rVV10 single point with band energies (9 atoms, 4×4×4 k-mesh, bands at 84 k-points): 6 s on 16 vCPUs (Intel Xeon).", "Together these used 8.9 vCPU-minutes."]}}